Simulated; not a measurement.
{"formula": "RbPbScBr6", "space_group": "P-31c", "property": "spin–orbit splittings at the band edges", "method": {"name": "r²SCAN with spin–orbit coupling", "program": "dft", "known_error": "In our tests on 11 semiconductors with no atom heavier than tellurium, r²SCAN's split-off energies were typically 5% under the measured ones (in Carrier and Wei, arXiv:cond-mat/0403409), while its gaps are usually too narrow, and its spin splittings have had only one test against measurement (Sakano et al., arXiv:1205.3005)."}, "notes": ["The bands, and so the gap, were made self-consistent with spin–orbit coupling, with no atom moved.", "The crystal has an inversion, which with time reversal keeps every level twofold, so no band's spins are split.", "The remaining notes are on the crystal's structure and ground state.", "The gap of a halide in r²SCAN+rVV10 is typically 25 to 35% too narrow, by our tests.", "With spin–orbit coupling a gap in r²SCAN+rVV10 is usually too narrow, so it needn't be nearer the real one than the gap without."], "values": {"r²SCAN_gap_without_the_coupling_eV": 3.42, "r²SCAN_gap_with_the_coupling_eV": 3.21, "valence_top_at": "H", "conduction_bottom_at": "K", "valence_spin_splitting_meV": 0, "valence_spin_splitting_coefficient_α_eV_Å": 0, "conduction_spin_splitting_meV": 0, "conduction_spin_splitting_coefficient_α_eV_Å": 0}, "structure": {"cell": {"a": 7.457, "c": 13.78}, "sites": [["Rb", "2b", 0, 0, 0], ["Pb", "2c", "1/3", "2/3", 0.25], ["Sc", "2d", "2/3", "1/3", 0.25], ["Br", "12i", 0.036, 0.3905, 0.6358]], "relaxed_in": "r²SCAN+rVV10", "starting_structure": "a calculated one from the Alexandria database"}, "ground_state": {"method": "r²SCAN+rVV10", "program": "dft", "energy_above_hull_meV_per_atom": 41, "magnetic_order": "none"}, "notes_on_the_results": {"notes": ["Without the coupling, neither edge is a threefold level that lies clear of the other bands, so no split-off energy is given."]}, "run_times": {"this_property": ["r²SCAN single point, 2 runs (18 atoms): 12 s (18 k-points) and 17 s (75 k-points) on 4 vCPUs (Intel Xeon).", "r²SCAN single point with band energies, 2 runs (18 atoms, 18 k-points): 11 s (bands at 29 k-points) and 12 s (bands at 25 k-points) on 16 vCPUs (Intel Xeon).", "r²SCAN+SOC single point with band energies (18 atoms, 18 k-points, with a search for the band edges over many further k-points): 27 s on 16 vCPUs (Intel Xeon).", "Together these used 15 vCPU-minutes."]}}